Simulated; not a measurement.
{"material": "amorphous SiO₂/largely crystalline HfO₂ with an oxide layer of 75% Al and 25% Ce", "family": "dipole layers between amorphous silica and largely crystalline hafnia", "design": {"dopant": "Al", "codopant": "Ce", "share": 25}, "added_cations_1e14_per_cm2": {"Al": 5.44, "Ce": 1.81}, "method": "Learned potentials made this structure. NEP89 quenched the two films, and PET-MAD relaxed them, and then, with every mass set to 25 u, melted the middle of the stack at 5000 K, held it at 3200 K for 4.5 ps, cooled it to 1400 K in 9 ps and then to 100 K, and relaxed it. r²SCAN at 500 eV (PAW, Γ point, dipole correction) then relaxed it for up to 12 steps, towards 0.12 eV/Å. Atoms tagged 0 stayed where the potentials put them, and those tagged 2 moved as one body. The undoped stacks' and crystalline oxides' values were calculated beforehand in the DFT code, with the same PAW files. A threshold shift is the vacuum step of a blank, which is the same stack with a layer of HfO₂, less this stack's.", "check_against_measurements": "This method missed its check: for six elements, differences between mean shifts were 0.32 V off, where 0.25 was allowed and predicting no change gives 0.44. That supports a large change's direction, and not its size. The other quantities are unchecked. Measured with Al alone, in other stacks: +40 mV for each 10¹⁴/cm² (Suarez-Segovia et al., IEEE Electron Device Letters), and +0.12 V for 0.56 nm of its oxide (Zheng et al., IEEE Transactions on Electron Devices, 2022). No measured shift was compared for Ce.", "limits": "There is no silicon channel, gate metal or fixed charge, and the layer was put at the interface by hand. The potentials have no explicit long-range electrostatics. PET-MAD's energies favour large dipoles more than r²SCAN's do, so it probably exaggerates differences between layers. The slab's free faces can set its gap. The melt's height is fixed by an assumed volume for each oxide, which the added thickness mostly repeats.", "note": "This is one small glass. Its step scatters from glass to glass by 0.6 to 1.2 V, depending on the layer, so only the mean of many is a prediction. A state's shares are as the DFT code divides it among the atoms, and another division would give other shares.", "zero_of_the_shifts": "The blank only adds HfO₂ to HfO₂, which should shift nothing, yet its vacuum step lies 0.26 ± 0.05 V from that of the stack with no layer, for an unknown cause. So the zero of these shifts is unsure by about that much, and those from the blank were mostly more negative than the measured ones. This layer's mean shift is negative from the blank and positive from the stack with no layer, so the calculation doesn't show which way it moves a threshold.", "threshold_shift_of_all_cells_V": {"mean": -0.021, "standard_error": 0.073, "cells": 122, "mean_from_the_stack_with_no_layer": 0.248}, "r2SCAN": {"vacuum_step_hafnia_less_silica_eV": -1.0, "slab_gap_eV": 0.746, "highest_filled_state_shares": {"O": 0.95, "Si": 0.01, "Hf": 0.03, "Al": 0.0, "Ce": 0.01}, "lowest_empty_state_shares": {"O": 0.04, "Si": 0.0, "Hf": 0.0, "Al": 0.0, "Ce": 0.96}, "threshold_shift_V": -0.999, "largest_force_left_eV_per_angstrom": 0.087, "dopants": {"Al": {"effective_coordination_number": 3.93, "oxygen_bond_angstrom": 1.768, "share_of_its_oxygens_on_Si": 0.42, "share_of_its_oxygens_on_Hf": 0.47}, "Ce": {"effective_coordination_number": 4.55, "oxygen_bond_angstrom": 2.234, "share_of_its_oxygens_on_Si": 0.4, "share_of_its_oxygens_on_Hf": 0.5}}, "Si_O_Si_bridges": 41, "oxygens_on_one_Si": 14, "O_O_bonds": 0}, "HSE06_on_that_structure": {"vacuum_step_hafnia_less_silica_eV": -1.024, "slab_gap_eV": 2.135}, "structure_from_the_learned_potentials": {"cell_angstrom": [10.5, 10.5, 29.0], "elements": "O O O O Si O O Si O O O Si O O Si O O Si O O O O O O O O O O Si O Si O Si O O Si O Si O O O O Si O Si O O Si O O Si Si Si O O Si O O O O O Si Si O Si Si O Si Si Si O O O O O O O O O O O Hf Hf O Hf Hf O O O O O O O O O O O O O Hf O Hf O Hf O O O Hf O O O O Hf O O O O O Hf O Hf O Hf Hf Hf Hf Hf Hf Hf Hf O O O Hf Hf O O Hf O O O Hf O Hf O O Al Al Al Al O O O O O Ce Al O O O Al O O Ce O", "tags": "101111010100111100110011010010011000100010010101010101110000000101001001112111112221212111222121222222121211122211112212112111112122122222221112111111111111111111111", "positions_angstrom": [[1.043, 2.011, 9.879], [8.316, 8.392, 5.537], [5.67, 4.413, 11.762], [2.115, 0.28, 12.17], [10.22, 2.494, 10.699], [4.836, 4.341, 14.24], [6.318, 6.711, 5.358], [3.61, 0.923, 12.082], [1.421, 1.264, 5.612], [4.758, 10.444, 12.692], [6.534, 1.057, 6.037], [5.37, 5.598, 6.05], [5.131, 9.121, 10.234], [4.225, 4.937, 9.57], [7.939, 0.215, 10.844], [2.907, 4.82, 11.873], [9.181, 1.003, 5.678], [1.27, 0.757, 8.909], [9.237, 1.166, 10.853], [6.407, 10.014, 14.656], [0.269, 9.429, 5.813], [5.67, 9.144, 5.845], [7.071, 2.864, 13.505], [3.38, 7.473, 9.158], [2.613, 5.385, 7.653], [7.056, 5.571, 13.578], [7.86, 4.992, 8.214], [8.038, 2.604, 7.395], [4.312, 5.108, 11.18], [3.978, 0.631, 5.813], [2.709, 4.539, 6.269], [8.934, 6.092, 10.24], [4.021, 7.992, 10.558], [3.137, 3.019, 6.566], [5.168, 0.045, 8.11], [8.206, 8.943, 8.437], [1.29, 9.903, 9.801], [0.126, 0.5, 6.196], [1.202, 4.577, 5.677], [2.591, 0.856, 7.982], [4.028, 1.006, 10.47], [9.595, 8.329, 7.859], [6.825, 8.054, 6.12], [4.78, 6.718, 11.237], [2.78, 1.459, 6.481], [2.798, 8.439, 11.462], [8.992, 4.563, 5.875], [6.168, 4.187, 13.355], [10.44, 6.802, 5.884], [7.487, 10.448, 12.372], [10.389, 5.257, 6.358], [1.553, 9.488, 11.362], [3.793, 6.082, 8.494], [8.159, 9.188, 10.075], [9.384, 3.541, 9.806], [6.166, 9.77, 13.094], [3.939, 5.173, 5.381], [8.042, 10.459, 7.872], [7.034, 8.044, 7.749], [0.086, 0.824, 7.808], [4.993, 6.322, 7.451], [9.786, 8.22, 6.243], [7.77, 4.099, 6.865], [6.632, 0.83, 10.106], [9.235, 4.966, 9.084], [5.2, 0.176, 9.71], [6.305, 4.276, 6.206], [5.329, 0.082, 6.488], [4.725, 2.764, 16.695], [7.97, 1.132, 6.76], [10.423, 5.112, 7.992], [0.298, 8.79, 12.025], [4.917, 4.218, 17.378], [10.321, 3.577, 19.632], [5.779, 7.058, 23.587], [0.581, 7.141, 19.678], [4.721, 3.485, 20.052], [1.997, 1.832, 18.104], [4.484, 10.384, 19.905], [5.88, 2.14, 15.806], [8.542, 1.806, 21.825], [1.822, 8.803, 23.214], [4.408, 0.054, 22.114], [9.838, 1.35, 14.951], [9.656, 3.556, 22.114], [4.562, 5.217, 19.066], [5.82, 5.301, 21.631], [3.333, 2.629, 15.837], [6.974, 0.041, 19.474], [7.364, 2.856, 18.985], [8.221, 7.052, 23.64], [2.969, 0.054, 23.638], [3.293, 5.304, 21.826], [1.746, 3.996, 14.3], [0.528, 7.056, 23.586], [0.369, 4.072, 16.926], [5.779, 3.554, 23.589], [0.572, 8.802, 21.629], [2.97, 3.554, 23.642], [1.821, 5.304, 23.214], [8.221, 0.053, 23.638], [7.074, 8.803, 23.215], [2.642, 8.578, 18.061], [1.822, 1.802, 23.214], [2.608, 5.143, 18.934], [0.57, 5.304, 21.628], [9.757, 0.171, 20.047], [2.104, 8.357, 19.963], [4.066, 7.331, 20.017], [3.292, 1.805, 21.825], [8.544, 8.803, 21.825], [8.541, 5.305, 21.824], [8.72, 10.203, 18.356], [1.165, 6.517, 17.007], [7.784, 8.372, 18.658], [8.736, 7.528, 13.336], [8.22, 3.555, 23.641], [5.82, 1.796, 21.632], [1.194, 8.563, 16.569], [0.569, 1.795, 21.63], [0.593, 5.546, 15.33], [7.726, 0.102, 16.649], [7.072, 1.802, 23.216], [5.81, 8.726, 19.313], [3.198, 0.145, 18.086], [0.726, 5.39, 18.712], [0.604, 1.604, 19.515], [7.667, 1.703, 15.089], [4.407, 3.555, 22.118], [5.889, 1.748, 19.553], [2.97, 7.054, 23.639], [5.82, 8.802, 21.631], [1.874, 10.369, 19.673], [9.658, 0.055, 22.112], [7.073, 5.304, 23.216], [3.292, 8.804, 21.824], [0.529, 3.556, 23.584], [4.408, 7.056, 22.115], [5.78, 0.055, 23.587], [0.529, 0.054, 23.586], [10.116, 9.117, 17.43], [8.857, 3.56, 17.929], [8.825, 5.582, 18.193], [9.658, 7.055, 22.112], [0.265, 3.22, 12.001], [7.274, 7.548, 16.098], [3.432, 3.344, 14.228], [6.582, 9.29, 16.247], [7.96, 6.638, 14.686], [1.335, 4.448, 12.578], [6.222, 8.215, 12.7], [0.782, 7.73, 14.786], [5.265, 9.306, 17.46], [4.642, 1.645, 17.931], [6.046, 6.609, 18.601], [0.888, 1.93, 16.028], [7.631, 6.823, 17.816], [0.507, 5.886, 13.103], [9.829, 1.568, 17.89], [8.267, 3.191, 16.147], [0.005, 7.569, 13.202], [2.096, 10.399, 16.319], [9.225, 5.722, 15.383], [7.429, 6.886, 11.599], [3.542, 2.281, 12.874]]}, "structure_after_r2SCAN": {"cell_angstrom": [10.5, 10.5, 29.0], "elements": "O O O O Si O O Si O O O Si O O Si O O Si O O O O O O O O O O Si O Si O Si O O Si O Si O O O O Si O Si O O Si O O Si Si Si O O Si O O O O O Si Si O Si Si O Si Si Si O O O O O O O O O O O Hf Hf O Hf Hf O O O O O O O O O O O O O Hf O Hf O Hf O O O Hf O O O O Hf O O O O O Hf O Hf O Hf Hf Hf Hf Hf Hf Hf Hf O O O Hf Hf O O Hf O O O Hf O Hf O O Al Al Al Al O O O O O Ce Al O O O Al O O Ce O", "tags": "101111010100111100110011010010011000100010010101010101110000000101001001112111112221212111222121222222121211122211112212112111112122122222221112111111111111111111111", "positions_angstrom": [[1.075, 2.054, 9.83], [8.316, 8.392, 5.537], [5.877, 4.492, 11.731], [2.258, 0.316, 12.195], [10.29, 2.528, 10.704], [5.07, 4.362, 14.202], [6.318, 6.711, 5.358], [3.764, 0.936, 12.101], [1.421, 1.264, 5.612], [4.907, 10.456, 12.721], [6.534, 1.057, 6.037], [5.37, 5.598, 6.05], [5.239, 9.122, 10.217], [4.29, 4.954, 9.568], [8.028, 0.228, 10.832], [3.093, 4.822, 11.907], [9.181, 1.003, 5.678], [1.27, 0.757, 8.909], [9.324, 1.181, 10.838], [6.589, 9.992, 14.68], [0.269, 9.429, 5.813], [5.67, 9.144, 5.845], [7.345, 2.923, 13.463], [3.415, 7.475, 9.177], [2.613, 5.385, 7.653], [7.259, 5.609, 13.573], [7.86, 4.992, 8.214], [8.038, 2.604, 7.395], [4.469, 5.131, 11.17], [3.978, 0.631, 5.813], [2.709, 4.539, 6.269], [8.969, 6.146, 10.206], [4.118, 8.007, 10.542], [3.137, 3.019, 6.566], [5.168, 0.045, 8.11], [8.206, 8.943, 8.437], [1.342, 9.938, 9.84], [0.126, 0.5, 6.196], [1.202, 4.577, 5.677], [2.591, 0.856, 7.982], [4.136, 1.01, 10.487], [9.595, 8.329, 7.859], [6.825, 8.054, 6.12], [4.907, 6.748, 11.217], [2.78, 1.459, 6.481], [2.926, 8.488, 11.468], [8.992, 4.563, 5.875], [6.397, 4.209, 13.321], [10.44, 6.802, 5.884], [7.61, 10.446, 12.364], [10.389, 5.257, 6.358], [1.673, 9.532, 11.39], [3.793, 6.082, 8.494], [8.216, 9.191, 10.076], [9.399, 3.575, 9.859], [6.313, 9.792, 13.132], [3.939, 5.173, 5.381], [8.042, 10.459, 7.872], [7.034, 8.044, 7.749], [0.086, 0.824, 7.808], [4.993, 6.322, 7.451], [9.786, 8.22, 6.243], [7.77, 4.099, 6.865], [6.719, 0.835, 10.094], [9.235, 4.966, 9.084], [5.286, 0.181, 9.703], [6.305, 4.276, 6.206], [5.329, 0.082, 6.488], [5.028, 2.78, 16.671], [7.97, 1.132, 6.76], [10.423, 5.112, 7.992], [0.435, 8.821, 12.068], [5.255, 4.232, 17.349], [10.716, 3.581, 19.635], [6.234, 7.058, 23.568], [0.977, 7.156, 19.675], [5.112, 3.494, 20.021], [2.362, 1.807, 18.067], [4.883, 10.393, 19.888], [6.145, 2.158, 15.728], [8.996, 1.807, 21.806], [2.276, 8.804, 23.195], [4.863, 0.055, 22.096], [10.118, 1.397, 14.935], [10.11, 3.557, 22.095], [4.95, 5.234, 19.05], [6.275, 5.302, 21.612], [3.617, 2.676, 15.837], [7.362, 0.054, 19.459], [7.742, 2.826, 18.973], [8.676, 7.053, 23.621], [3.424, 0.055, 23.619], [3.747, 5.305, 21.807], [1.966, 3.993, 14.294], [0.983, 7.057, 23.567], [0.688, 4.076, 16.906], [6.234, 3.554, 23.57], [1.026, 8.803, 21.61], [3.424, 3.554, 23.623], [2.276, 5.304, 23.195], [8.675, 0.054, 23.619], [7.528, 8.804, 23.196], [2.99, 8.564, 18.038], [2.276, 1.803, 23.195], [2.992, 5.195, 18.919], [1.024, 5.305, 21.609], [10.169, 0.163, 20.01], [2.514, 8.357, 19.953], [4.488, 7.338, 19.994], [3.747, 1.806, 21.806], [8.998, 8.804, 21.806], [8.996, 5.306, 21.805], [9.075, 10.266, 18.333], [1.468, 6.52, 16.989], [8.164, 8.409, 18.594], [8.919, 7.513, 13.313], [8.675, 3.556, 23.622], [6.274, 1.797, 21.613], [1.543, 8.562, 16.544], [1.024, 1.796, 21.611], [0.836, 5.545, 15.347], [8.048, 0.147, 16.609], [7.527, 1.803, 23.197], [6.209, 8.733, 19.32], [3.58, 0.118, 18.05], [1.103, 5.405, 18.722], [1.004, 1.597, 19.506], [7.978, 1.775, 15.099], [4.861, 3.556, 22.099], [6.243, 1.754, 19.534], [3.424, 7.054, 23.62], [6.275, 8.803, 21.612], [2.288, 10.371, 19.666], [10.113, 0.056, 22.094], [7.527, 5.305, 23.197], [3.747, 8.805, 21.806], [0.984, 3.557, 23.565], [4.862, 7.057, 22.096], [6.234, 0.056, 23.568], [0.983, 0.055, 23.567], [10.49, 9.205, 17.374], [9.226, 3.583, 17.947], [9.21, 5.61, 18.216], [10.113, 7.056, 22.094], [0.401, 3.246, 11.986], [7.582, 7.576, 16.096], [3.661, 3.378, 14.224], [6.9, 9.318, 16.26], [8.199, 6.633, 14.701], [1.51, 4.437, 12.586], [6.337, 8.226, 12.73], [1.005, 7.736, 14.781], [5.603, 9.33, 17.48], [4.996, 1.654, 17.896], [6.449, 6.608, 18.59], [1.213, 1.897, 16.042], [8.015, 6.839, 17.805], [0.706, 5.89, 13.096], [10.196, 1.61, 17.882], [8.525, 3.234, 16.187], [0.206, 7.565, 13.218], [2.464, 10.386, 16.277], [9.46, 5.714, 15.382], [7.553, 6.925, 11.654], [3.742, 2.304, 12.879]]}, "run_times": ["melt and quench of 2 cells with the learned potential PET-MAD, 64 runs (165 atoms): 2,062 to 5,563 s each on 4 vCPUs (AMD EPYC, Intel Xeon).", "r²SCAN relaxation, 128 runs (165 atoms): 349 to 7,947 s each on 16 vCPUs (AMD EPYC, Intel Xeon).", "HSE06 single point, 4 runs (165 atoms): 695 to 924 s each on 16 vCPUs (AMD EPYC)."]}